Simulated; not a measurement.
{"formula": "InRhF6", "space_group": "C2/m", "property": "spin–orbit splittings at the band edges", "method": {"name": "r²SCAN with spin–orbit coupling", "program": "dft", "known_error": "In our tests on 11 semiconductors with no atom heavier than tellurium, r²SCAN's split-off energies were typically 5% under the measured ones (in Carrier and Wei, arXiv:cond-mat/0403409), while its gaps are usually too narrow, and its spin splittings have had only one test against measurement (Sakano et al., arXiv:1205.3005)."}, "notes": ["The bands, and so the gap, were made self-consistent with spin–orbit coupling, with no atom moved.", "The crystal has an inversion, which with time reversal keeps every level twofold, so no band's spins are split.", "Coordinates of k are in the reciprocal axes of the conventional cell.", "The remaining notes are on the crystal's structure and ground state.", "In our tests on compounds of Rh, Ir, Pd, Pt or Au with oxygen or a halogen, the gap in r²SCAN+rVV10 was typically 30 to 50% narrower than HSE06's, which may itself be too wide."], "values": {"r²SCAN_gap_without_the_coupling_eV": 2.18, "r²SCAN_gap_with_the_coupling_eV": 2.15, "valence_top_at": "Γ", "conduction_bottom_at": "near k = (0.48, 0.01, −0.46)", "valence_spin_splitting_meV": 0, "valence_spin_splitting_coefficient_α_eV_Å": 0, "conduction_spin_splitting_meV": 0, "conduction_spin_splitting_coefficient_α_eV_Å": 0}, "structure": {"cell": {"a": 5.138, "b": 8.075, "c": 5.105, "beta": 102.98}, "sites": [["In", "2a", 0, 0, 0], ["Rh", "2d", 0, 0.5, 0.5], ["F", "4i", 0.2292, 0, 0.718], ["F", "8j", 0.2223, 0.3422, 0.7536]], "relaxed_in": "r²SCAN+rVV10", "starting_structure": "a calculated one from the Alexandria database"}, "ground_state": {"method": "r²SCAN+rVV10", "program": "dft", "energy_above_hull_meV_per_atom": 79, "magnetic_order": "none"}, "notes_on_the_results": {"notes": ["Without the coupling, neither edge is a threefold level that lies clear of the other bands, so no split-off energy is given."]}, "run_times": {"this_property": ["r²SCAN single point, 2 runs (8 atoms): 7 s (96 k-points) and 13 s (378 k-points) on 4 vCPUs (AMD EPYC).", "r²SCAN single point with band energies, 2 runs (8 atoms, 96 k-points): 6 s (bands at 16 k-points) and 11 s (bands at 151 k-points) on 4 vCPUs (AMD EPYC).", "r²SCAN+SOC single point with band energies (8 atoms, 96 k-points, with a search for the band edges over many further k-points): 9 s on 16 vCPUs (AMD EPYC).", "Together these used 4.9 vCPU-minutes."]}}